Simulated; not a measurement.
{"formula": "Sc2W3Si4", "space_group": "Pnma", "property": "vacancy", "of": {"defect": "Si vacancy", "site": ["Si", "4c", 0.2982, 0.25, 0.1411], "charge": 0}, "method": {"name": "r²SCAN supercell, relaxed in a fixed cell", "program": "dft", "known_error": "In 25 pure metals the vacancy's energy was 0.3 eV from the measured one on average and up to 1.1 eV off; no alloy or metallic compound was checked, and of magnetic compounds only two oxides, whose O vacancies were 0.3 and 0.9 eV too high."}, "notes": ["It is in a supercell of 72 atoms that repeats every 9.4 Å.", "In the compound the chemical potential of Si is at most its element's, and wherever it is lower, the vacancy costs less by as much.", "An element's sites are numbered in the order in which the structure lists them.", "The values leave out spin–orbit coupling."], "structure": {"cell": {"a": 6.534, "b": 12.61, "c": 6.766}, "sites": [["Sc", "8d", 0.004, 0.0921, 0.1696], ["W", "4c", 0.1636, 0.25, 0.4965], ["W", "8d", 0.17, 0.6239, 0.3346], ["Si", "4c", 0.033, 0.25, 0.8793], ["Si", "4c", 0.2982, 0.25, 0.1411], ["Si", "8d", 0.1657, 0.0443, 0.5376]], "relaxed_in": "r²SCAN", "starting_structure": "a calculated one from the Materials Project"}, "values": {"formation_energy_with_its_atom_put_in_its_element_eV": 2.55, "the_same_with_no_atom_moved_eV": 3.02, "element_as": "Si (space group Fd-3m)", "change_of_net_moment_muB": 0.0}, "ground_state": {"method": "r²SCAN", "program": "dft", "energy_above_hull_meV_per_atom": 0, "magnetic_order": "none"}, "notes_on_the_results": {"notes": ["Of the sites that DFT relaxed, the cheapest is Si2.", "Relaxing moves the nearest atoms: 1 Si by 0.09 Å inwards; 4 W by up to 0.20 Å outwards; 4 Sc by 0.11 Å inwards on average.", "A learned potential (PET-OMat) gave DFT its first guesses, and found no other low minimum by pushing the atoms around this vacancy. Also relaxed: Si1, 0.08 eV higher (its largest move is Si's 0.14 Å); Si3, 0.46 eV higher (its largest move is Sc's 0.15 Å). Part of that comparison is only on the relaxation's coarser k-points."]}, "run_times": {"this_property": ["The learned potential PET-OMat, relaxations of a supercell with a vacancy (71 atoms, 3 defect positions): 25 s on 16 vCPUs (Intel Xeon).", "r²SCAN relaxation in a fixed cell, 4 runs (16 k-points): from 43 s (71 atoms, 6 steps) to 74 s (71 atoms, 5 steps) on 16 vCPUs, summing to 3.7 min.", "r²SCAN single point, 6 runs: from 27 s (36 atoms, 32 k-points) to 7.0 min (71 atoms, 16 k-points, spin-polarised) on 4 vCPUs, summing to 17 min.", "r²SCAN single point, 3 runs (71 atoms): from 5 s (16 k-points, spin-polarised) to 8 s (144 k-points) on one H100 GPU, summing to 18 s.", "r²SCAN single point, 4 runs: from 34 s (36 atoms, 288 k-points) to 2.7 min (71 atoms, 144 k-points) on 16 vCPUs (AMD EPYC), summing to 6.5 min.", "Together these used 4.0 vCPU-hours and 18 s of an H100.", "Its runs, timed or not, include those on the perfect crystal, but not any shared ones behind its element's energy."]}}